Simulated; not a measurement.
{"formula": "Sr2Cu2CoO2S2", "space_group": "I4/mmm", "property": "pair of antisites", "of": {"defect": "Co and Cu on each other's sites", "charge": 0}, "method": {"name": "r²SCAN supercell, relaxed in a fixed cell", "program": "dft", "known_error": "It wasn't checked against measurement; in our tests larger cells changed it by up to 0.52 eV, and may change it by more where the two atoms aren't neighbours or leave their sites."}, "notes": ["Two nearby atoms of unlike elements, from among Co, Cu and Sr, were exchanged in an antiferromagnetic supercell of 72 atoms that repeats every 11.0 Å, and all atoms were relaxed in the fixed cell.", "Only the neutral defect was calculated, though in a crystal with a gap a charged one may cost less.", "The remaining notes are on the crystal's structure and ground state.", "r²SCAN can choose the wrong magnetic order, or give one to a crystal that really has none.", "r²SCAN puts the magnetic metals Cr, Fe and Co too low in energy beside many of their compounds, so this crystal's energy above the hull may be too high."], "caution": "The crystal's structure or ground state is in some doubt; see the notes after the results.", "structure": {"cell": {"a": 3.94, "c": 18.192}, "sites": [["Sr", "4e", 0, 0, 0.4076], ["Cu", "4d", 0, 0.5, 0.25], ["Co", "2a", 0, 0, 0], ["O", "4c", 0, 0.5, 0], ["S", "4e", 0, 0, 0.174]], "relaxed_in": "r²SCAN", "starting_structure": "a measured one from the Crystallography Open Database"}, "values": {"energy_to_exchange_two_nearby_atoms_eV": 0.84}, "ground_state": {"method": "r²SCAN", "program": "dft", "energy_above_hull_meV_per_atom": 65, "magnetic_order": "antiferromagnetic"}, "notes_on_the_results": {"notes": ["The cheapest pair is Co–Cu (4.96 Å), whose exchange takes 0.84 eV.", "The mean distance to the atoms that were nearest to each site goes from 1.97 to 1.97 Å with Cu on Co's site (4 O) and from 2.41 to 2.41 Å with Co on Cu's site (4 S, which end at 2.27 to 2.48 Å).", "The exchanged atoms' moments: Cu +0.5 μB, against +0.0 on its own site; Co +1.7 μB, against +2.4 on its own site. Each is counted in a sphere whose size follows the atom's shortest bond, so part of a change can come from that. The crystal's gap in r²SCAN is 1.36 eV, and the swap leaves 1.0 electrons in it, about 0.3 eV above the valence band. Its empty levels lie down to about 0.3 eV under the conduction band, and further filled levels lie up to about 0.2 eV above the valence band.", "A learned potential (PET-OMat) gave DFT its first guess, and found no other low minimum by pushing the atoms around this pair, leaving aside any in which it goes back. Further pairs were relaxed only with that potential, which puts Cu–Sr (3.48 Å), Co–Sr (3.23 Å) and Co–Sr (3.28 Å) higher, though it can misrank them.", "The remaining notes are on the crystal's structure and ground state.", "In its magnetic order, a distortion strains the crystal by up to 0.9%, which is averaged out in the structure that is given.", "Without a U, the gap in r²SCAN of a compound with moments on an open d shell can be several times too narrow."]}, "run_times": {"this_property": ["The learned potential PET-OMat, relaxations of a supercell with an antisite pair (72 atoms, 4 defect positions): 68 s on 16 vCPUs (AMD EPYC).", "r²SCAN relaxation in a fixed cell, 2 runs (72 atoms, 6 k-points, spin-polarised): 70 s (4 steps) and 12 min (10 steps) on 16 vCPUs.", "r²SCAN single point, 4 runs (72 atoms, spin-polarised): from 75 s (6 k-points) to 14 min (18 k-points) on 16 vCPUs, summing to 22 min.", "r²SCAN single point, 2 runs (18 atoms, spin-polarised): 61 s (24 k-points) and 1.7 min (72 k-points) on 4 vCPUs (Intel Xeon).", "Together these used 9.8 vCPU-hours.", "Its runs, timed or not, include those on the perfect crystal."]}}